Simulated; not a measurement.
{"formula": "Mg2Mn12As7", "space_group": "Pm", "property": "relaxed structure and formation energy", "method": {"name": "r²SCAN", "program": "dft", "known_error": "On magnetic metals in our tests, it missed measured formation enthalpies by 0.08 eV per atom and volumes by 2% on average. Its competing phases and elements may have used any of our builds. Put on one zero, their energies agreed within 0.13 meV per atom in nine of ten, but about one magnetic run in fifty ended in another state."}, "notes": ["A learned potential took the relaxation's first steps, and DFT finished it. No distortion of lower symmetry was looked for, except any that an order of spins or orbitals brings, so the crystal may be unstable against one.", "The hull is built from a list of measured and predicted phases of these elements, in the same method. Most of those were relaxed by a learned potential and then loosely by DFT, which in a few left the potential's cell as it was.", "In our tests the cohesive energies of 22 transition metals missed by 0.4 eV per atom on average, and a compound carries its elements' errors in proportion.", "The states at the Fermi level are averaged over about 0.1 eV.", "A label such as Mg1 counts that element's sites, in the structure's order.", "Our list of phases has no other structure of this formula, so none was compared.", "r²SCAN can give a metal moments that are too large, or that the real one lacks, and can choose the wrong order.", "r²SCAN's large moments on Mn made several metals' volumes over 5% too large in our tests."], "caution": "Some of these results are doubtful; see the notes after them.", "values": {"formation_energy_eV_per_atom": -0.361, "energy_above_hull_meV_per_atom": 60, "cohesive_energy_eV_per_atom": 3.33, "band_gap_eV": 0.0, "states_at_fermi_level_per_eV_per_atom": 0.39, "unenhanced_sommerfeld_coefficient_mJ_per_K2_per_mol_of_atoms": 0.93, "density_g_per_cm3": 6.08, "volume_Å3_per_atom": 16.04, "magnetic_order": "antiferromagnetic", "kind_of_order_is_decided_in_this_method": true, "net_moment_μB_per_formula_unit": 0.0, "dimensions_of_bonding": 3, "is_polar": true, "nearest_neighbours_Å": {"Mn–As": 2.44, "Mg–As": 2.91}, "neighbours": {"Mg1": "6 As (2 at 2.93, 2 at 2.98 and 2 at 3.06 Å) and 7 Mn at 3.19 to 3.36 Å [MgAs₆ trigonal prism]", "Mg2": "6 As (2 at 2.91, 2 at 2.95 and 2 at 2.99 Å) [MgAs₆ trigonal prism]", "Mn1, Mn2, Mn4 and Mn7": "4 As at 2.44 to 2.54 Å and 5 Mn at 2.75 to 3.11 Å [MnAs₄ tetrahedron, angles 99 to 115°]", "Mn3, Mn5 and Mn6": "4 As at 2.45 to 2.60 Å and 7 Mn at 2.73 to 3.03 Å [MnAs₄ tetrahedron, angles 97 to 117°]", "Mn8": "4 As (1 at 2.49, 1 at 2.51 and 2 at 2.58 Å) and 5 Mn (2 at 2.73, 2 at 2.76 and 1 at 2.91 Å) [MnAs₄ tetrahedron, angles 96 to 115°]", "Mn9, Mn10 and Mn12": "5 As at 2.65 to 2.78 Å and 7 Mn at 2.87 to 3.11 Å", "Mn11": "4 As (1 at 2.49, 1 at 2.50 and 2 at 2.57 Å), 5 Mn (2 at 2.73, 2 at 2.75 and 1 at 2.93 Å) and 2 Mg at 3.19 Å [MnAs₄ tetrahedron, angles 97 to 114°]", "As1, As2 and As3": "7 Mn at 2.44 to 2.77 Å and 2 Mg at 2.91 to 2.99 Å", "As4": "9 Mn at 2.45 to 2.78 Å", "As5, As6 and As7": "7 Mn at 2.49 to 2.69 Å and 2 Mg at 2.93 to 3.06 Å"}, "shortest_distances_of_other_pairs_Å": {"Mg–Mg": 3.85}, "lowest_mixture_of_other_formulas": [{"formula": "MgMn2As2", "space_group": "P-3m1", "share_of_atoms": 0.476, "formation_energy_eV_per_atom": -0.556, "structure_is_from": "our own calculations"}, {"formula": "Mn3As", "space_group": "Cmcm", "share_of_atoms": 0.381, "formation_energy_eV_per_atom": -0.275, "structure_is_from": "the Materials Project"}, {"formula": "Mn2As", "space_group": "P4/nmm", "share_of_atoms": 0.143, "formation_energy_eV_per_atom": -0.364, "structure_is_from": "the Materials Project"}], "energy_above_that_mixture_meV_per_atom": 60}, "structure": {"cell": {"a": 10.021, "b": 3.848, "c": 10.056, "beta": 119.73}, "sites": [["Mg", "1a", 0, 0, 0], ["Mg", "1b", 0.3467, 0.5, 0.6895], ["Mn", "1a", 0.1113, 0, 0.7371], ["Mn", "1a", 0.2925, 0, 0.3958], ["Mn", "1a", 0.3937, 0, 0.1785], ["Mn", "1a", 0.6301, 0, 0.9124], ["Mn", "1a", 0.7892, 0, 0.6283], ["Mn", "1a", 0.8386, 0, 0.2322], ["Mn", "1b", 0.0624, 0.5, 0.3085], ["Mn", "1b", 0.2421, 0.5, 0.9628], ["Mn", "1b", 0.545, 0.5, 0.4449], ["Mn", "1b", 0.5766, 0.5, 0.1195], ["Mn", "1b", 0.7234, 0.5, 0.7803], ["Mn", "1b", 0.8967, 0.5, 0.4736], ["As", "1a", 0.1013, 0, 0.4853], ["As", "1a", 0.3916, 0, 0.9248], ["As", "1a", 0.5375, 0, 0.6342], ["As", "1a", 0.6732, 0, 0.3477], ["As", "1b", 0.2514, 0.5, 0.2164], ["As", "1b", 0.8075, 0.5, 0.0589], ["As", "1b", 0.9647, 0.5, 0.7643]], "relaxed_in": "r²SCAN", "before_relaxation": {"source": "a guess, made by putting other elements into a known structure and scaling its cell", "space_group": "P-6", "cell": {"a": 9.63, "c": 3.917}, "sites": [["Mg", "1a", 0, 0, 0], ["Mg", "1d", "1/3", "2/3", 0.5], ["Mn", "3j", 0.1034, 0.3884, 0], ["Mn", "3j", 0.3863, 0.2051, 0], ["Mn", "3k", 0.0423, 0.7571, 0.5], ["Mn", "3k", 0.5522, 0.1232, 0.5], ["As", "1e", "2/3", "1/3", 0], ["As", "3j", 0.0714, 0.6206, 0], ["As", "3k", 0.262, 0.0351, 0.5]]}}, "notes_on_the_results": {"notes": ["The crystal's relaxation began in space group P-6 with 21 atoms in the primitive cell, and didn't keep that symmetry.", "Through its 6 As, each Mg shares faces with 2 Mg, edges with 12 Mn, and corners with 18 Mn. Through its 4 to 5 As, each Mn shares edges with 1 to 3 Mg and 5 to 11 Mn, and corners with 2 to 4 Mg and 12 to 14 Mn (Mn–As–Mn 96 to 145°).", "Without a learned potential's first steps, DFT ends in a similar structure, which isn't clearly lower.", "The formation energy is relative to hcp Mg, antiferromagnetic δ-Mn (lower in r²SCAN than its usual form) and black As (not its usual form).", "A non-collinear magnetic order, of which none was calculated, is likely to be lower."]}, "run_times": {"relaxation_and_ground_state": ["The learned potential PET-OMat, first guess at the structure, which DFT may not use (21 atoms): 13 s on 4 vCPUs (AMD EPYC).", "r²SCAN single point, 2 runs (21 atoms, spin-polarised): 76 s (54 k-points) and 84 s (63 k-points) on 4 vCPUs (Intel Xeon).", "r²SCAN single point, 206 runs (spin-polarised): from 13 s (21 atoms, 176 k-points, light settings) to 7.7 min (42 atoms, 252 k-points) on 16 vCPUs (Intel Xeon), summing to 3.8 h.", "r²SCAN relaxation, 18 runs (spin-polarised): from 36 s (21 atoms, 160 k-points, 2 steps) to 4.1 min (42 atoms, 72 k-points, 7 steps) on 16 vCPUs (Intel Xeon), summing to 36 min.", "r²SCAN single point with band energies (42 atoms, 140 k-points, bands at 124 k-points, spin-polarised): 7.8 min on 16 vCPUs (Intel Xeon).", "Together these used 73 vCPU-hours."]}}